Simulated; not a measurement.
{"fragment": "H2", "formula": "H2", "covered_by": "Al*, 19 in the cell, or 16.4 a nm²", "face": "Al₃Sc(111)", "about": "Part of a network of reactions for the thermal atomic layer deposition of Al3Sc on itself. The slab was cut from the crystal at rev-vdW-DF2's lattice (a = 4.094 Å), and is 7.3 Å thick, with its lowest 50% of atoms held and Al and Sc outermost. In rev-vdW-DF2 it had the lowest surface energy of 9 endings of 5 low-index faces that aren't polar, each in its smallest cell, at chemical potentials midway between those of the film's equilibria with its two neighbouring solids. In rev-vdW-DF2's tests of this slab with Cl, CO and an adatom, a finer k-mesh than the energies' moved an energy of adsorption by up to 0.03 eV (2.3%), a wider cell (where the site was the same) by 0.04 eV (2.8%), and more held layers by 0.11 eV (7.6%), where the percentages are of those energies' mean size.", "method": "Plane-wave PAW DFT in our DFT code. rev-vdW-DF2 made the structures and vibrations, from starts that learned potentials proposed, and r²SCAN+rVV10, optB88-vdW and RPBE are single points on those structures. optB88-vdW is close kin to rev-vdW-DF2, so their agreement shows little. RPBE has no dispersion, so it binds large fragments too weakly, to the slab and to each other. A star marks what is adsorbed. Energies are electronic, with no zero-point energy unless they say so. PET-MAD ran with D3 dispersion. The slab is Al48Sc16, with its lowest 32 atoms held, in a cell of 1.16 nm² by 27.5 Å, with a dipole correction. Its k-mesh is 2×2 shifted for structures and 3×3 shifted for energies, which are extrapolated from a Gaussian smearing of 0.2 eV. Each energy had a search for lower electronic states. rev-vdW-DF2's also tested for a magnet, and the other methods have spin only where it found one. In a bond or a structure the slab's atoms are marked (s) and the layer's (l), and z is from the slab's highest atom under the layer alone. Atoms count as bonded within 1.22 times the sum of their covalent radii plus 0.1 Å, and hollows of different stacking aren't told apart. Wavenumbers are with the slab held still, so by the reduced mass the stretch of a bond to one of its atoms is too low, by up to about half where that atom is much the lighter. The layer is held still too, so the stretch of a heavy atom's bond to one of its light atoms can be several times too low. The layer serves as the surface. Its atoms stay near their places in the lowest arrangement found in which all touch the slab, and none of the slab's moves by over about 1.8 Å. Each energy is taken against that layer alone. Whatever the equation names is added to the whole layer. Whether such a layer would form, or last at a process's temperature, isn't tested here.", "the_layer_alone_in_rev-vdW-DF2": {"copies_by_their_bonds": {"Al to 2 Al and 1 Sc": 5, "Al to 1 Al": 5, "Al to 1 Al and 1 Sc": 4, "Al to 1 Sc": 2, "Al to 3 Al": 2, "Al to 2 Al": 1}, "contacts_of_bonding_length_between_copies": {"Al–Al": 57}}, "known_errors": ["Against 9 binding energies of H, O and small molecules on Ru, Rh and Ir, derived from measurements, the mean absolute error was 0.33 eV (29% of the mean size) in rev-vdW-DF2, 0.49 (43%) in r²SCAN+rVV10, 0.33 (29%) in optB88-vdW and 0.29 (25%) in RPBE. In rev-vdW-DF2, all of them were too strong. RPBE's error is mostly that of NH₃ and two alkanes, which it binds too weakly or not at all. In rev-vdW-DF2, 7 differences between them of over 0.2 eV (0.61 on average) were 25% off, and 100% had the right sign. So rev-vdW-DF2 missed our pass mark (0.2 eV and 25%, with differences under 50% off and 85% right in sign). Trends between faces are barely tested. No measured case had a halogen, a precursor or a large ligand, or was on Mo or a compound.", "That check is of clean faces. Among spectators only two values were checked, water's binding among O on Ru and CO's barrier to burning among O on Rh (with 0.44 of a layer, against the measured 0.5), and the mean absolute error was 0.18 eV (20% of the mean size) in rev-vdW-DF2, 0.33 (37%) in r²SCAN+rVV10, 0.18 (21%) in optB88-vdW and 0.27 (30%) in RPBE. These are too few for a pass.", "A lower arrangement may exist. A fragment that is no step's reactant has seldom had such a start.", "Of 161 random states and tops on covered faces, a search twice as long from another seed found one lower by over 0.1 eV for 29 (18%), by 1.12 eV at most, and only a higher one for 25. It found one for 1 of the 2 that had none.", "In 14 random cases with no spin in the narrower cells, VASP's r²SCAN+rVV10 gave the saddles' heights over their two ends within 0.008 eV of this program's on average (1.0% of their mean size), and 0.04 eV at worst."], "search": "The learned potential PET-MAD relaxed 40 starts, and then 16 changes to the lowest. The starts brought the free molecule down onto the layer, so a lower form may lie behind a barrier. Another learned potential relaxed the lowest again, with more starts. DFT relaxed 5 of the proposed structures.", "reaction": "H2(g) → H2*", "its_energy_eV": {"covered": {"rev-vdW-DF2": -0.06, "r²SCAN+rVV10": -0.04, "optB88-vdW": -0.07, "RPBE": 0.01, "range": "0.08 eV, of values near zero (0.03 eV without RPBE)", "signs": "too near zero to tell"}, "clean": {"rev-vdW-DF2": -0.28, "r²SCAN+rVV10": -0.3, "optB88-vdW": -0.27, "RPBE": -0.09}}, "rise_from_the_clean_face_eV": {"rev-vdW-DF2": 0.22, "r²SCAN+rVV10": 0.25, "optB88-vdW": 0.2, "RPBE": 0.1, "range": "0.15 eV, 78% of their mean size (0.05 eV without RPBE)", "signs": "agree"}, "in_rev-vdW-DF2": {"bonded": "no bond to the slab", "bonded_on_the_clean_face": "H to 1 Sc (×2)", "bonds_to_the_slab_Å": "none, and the nearest contact is 3.48 Å", "own_bonds_Å": {"H1–H2": 0.75}, "bader_charge_e": "not given, as its basins were doubtful", "work_function_eV": {"the_layer_alone": 4.2, "with_it": 4.19}, "wavenumbers_cm-1": "43i 69 102 123 131 4260", "structure_Å": "H1 0.00 0.00 5.58; H2 0.43 -0.18 6.17"}, "notes": ["H2* is bound differently on the clean face (H to 1 Sc (×2)), so the two faces' values are of unlike states."], "run_times": ["a search for a fragment's layers with the learned potential PET-MAD (84 atoms): 1,716 s on 16 vCPUs (AMD EPYC).", "anneals by molecular dynamics, and relaxations with a learned potential, and not DFT (83 atoms): 96 s on one shared H100.", "relaxations with a learned potential, and not DFT, 2 runs (83 to 85 atoms): 1 to 4 s each on one shared H100.", "rev-vdW-DF2 relaxation of a slab in our DFT code, 9 runs (83 to 85 atoms): 60 to 313 s each on 16 vCPUs (AMD EPYC, Intel Xeon).", "rev-vdW-DF2 single point on a slab in our DFT code, with a search for lower electronic states, 4 runs (83 to 85 atoms): 43 to 574 s each on 16 vCPUs (AMD EPYC, Intel Xeon).", "a search for a fragment's poses with the learned potential PET-MAD (85 atoms): 183 s on 16 vCPUs (Intel Xeon).", "r²SCAN+rVV10 single point on a slab in our DFT code, with a search for lower electronic states, 2 runs (83 to 85 atoms): 122 to 250 s each on 16 vCPUs (Intel Xeon).", "optB88-vdW single point on a slab in our DFT code, with a search for lower electronic states, 2 runs (83 to 85 atoms): 32 to 40 s each on 16 vCPUs (AMD EPYC).", "RPBE single point on a slab in our DFT code, with a search for lower electronic states, 2 runs (83 to 85 atoms): 32 to 94 s each on 16 vCPUs (AMD EPYC, Intel Xeon).", "rev-vdW-DF2 force constants of an adsorbate by finite differences in our DFT code (85 atoms): 299 s on 16 vCPUs (Intel Xeon)."]}